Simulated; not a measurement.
{"formula": "NiZn", "space_group": "P4/mmm", "property": "surface energy and work function", "of": {"face": "(0 0 1)", "terminations": ["Ni, with Zn at 1.60 Å beneath it as cut", "Zn, with Ni at 1.60 Å beneath it as cut"]}, "method": {"name": "r²SCAN on a slab", "program": "dft", "known_error": "In our r²SCAN tests, work functions were 0.2 eV too low on average and up to 0.7 (37 faces of 16 crystals), and five elements' mean surface energies within 21% of measurement; compounds' are untested."}, "notes": ["The slab has no spin, so any moment that Ni would take up at the face is left out.", "The surface stress is rough: in our test on one face of a metal, it went from 0.8 to 1.9 N/m with the mesh and the thickness.", "The cut breaks 55.2 Ni–Zn (2.48 Å) bonds per nm², for the two new faces together.", "The slab's two sides differ, so its energy and stress are their means, and any pair of numbers is in the order of the terminations.", "The slab is bare and stoichiometric. A learned potential (PET-OMat) chose its cut and starting positions, from which r²SCAN relaxed it, with its middle held. A reconstruction may have been missed, and no other thickness was tried."], "caution": "The crystal's structure or ground state is in some doubt; see the notes after the results.", "structure": {"cell": {"a": 2.692, "c": 3.192}, "sites": [["Ni", "1a", 0, 0, 0], ["Zn", "1d", 0.5, 0.5, 0.5]], "relaxed_in": "r²SCAN", "starting_structure": "a measured one from the Crystallography Open Database", "slab": {"atoms": 10, "thickness_A": 16.0, "surface_cell": {"a": 2.69, "b": 2.69, "gamma": 90.0}}}, "values": {"mean_surface_energy_J_per_m2": 2.17, "work_function_eV": [4.77, 3.89], "mean_tensile_surface_stress_averaged_over_directions_N_per_m": 2.0, "outer_atoms_move_out_from_slab_middle_A": [{"Ni": -0.07}, {"Zn": -0.03}]}, "ground_state": {"method": "r²SCAN", "program": "dft", "energy_above_hull_meV_per_atom": 0, "magnetic_order": "none"}, "notes_on_the_results": {"notes": ["Another cut of this face gives 2.11 J/m².", "The remaining notes are on the crystal's structure and ground state.", "Its volume ends 5% smaller than in the measured structure from which it began, which is beyond the usual error."]}, "run_times": {"this_property": ["The learned potential PET-OMat, first guess at the structure, which DFT may not use (2 atoms): 7 s on 4 vCPUs (AMD EPYC).", "The learned potential PET-OMat, screening and relaxations of candidate slabs, 3 runs (at most 112 atoms): from 17 s (1 face) to 73 s (12 faces) on 16 vCPUs (AMD EPYC), summing to 1.9 min.", "r²SCAN relaxation in a fixed cell, 5 runs (cell with vacuum): from 10 s (10 atoms, 196 k-points, 4 steps) to 26 s (24 atoms, 84 k-points, 4 steps) on 16 vCPUs (AMD EPYC), summing to 98 s.", "r²SCAN single point, 4 runs (cell with vacuum): from 18 s (12 atoms, 357 k-points) to 44 s (16 atoms, 273 k-points) on 16 vCPUs (AMD EPYC), summing to 1.9 min.", "r²SCAN single point, 6 runs: from 10 s (2 atoms, 21×21×21 k-mesh) to 37 s (10 atoms, 441 k-points, cell with vacuum) on 4 vCPUs (AMD EPYC), summing to 2.2 min.", "Together these used 96 vCPU-minutes.", "These runs were for 5 cuts of its faces together."]}}